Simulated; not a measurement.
{"formula": "LaOF", "space_group": "P4/nmm", "property": "point defect", "of": {"defect": "interstitial H"}, "method": {"name": "HSE06 supercell at one k-point, with the atoms held where r²SCAN left them after a search in PBEsol, and corrected for its size", "program": "VASP 6.6.1, with our DFT code for the band gap and the permittivities, and pydefect 0.10.1 for the correction", "known_error": "Hydrogen's levels were 0.09 eV from measured ones on average in eight semiconductors, though in wide gaps it came out deep where a shallow state is also seen."}, "notes": ["Charges from +1 to −1 were calculated, in a supercell of 48 atoms whose images lie 10.0 Å apart. There, at one mean-value k-point, away from Γ, VASP relaxed eleven defect structures with PBEsol, and then, with r²SCAN, the best at each charge that the defect held. A relaxation stops, often at its first step in the second functional, once it is predicted to gain under 4 meV more in the first or 8 meV in the second, and that gain is counted. One that runs out of steps may have up to 50 meV left. The size correction (after Kumagai and Oba) uses a static permittivity of 11.1 to 15.7 by axis.", "Only its likeliest places were calculated, so a lower one may have been missed. Only the nearest neighbours are listed, so longer bonds may be left out.", "The remaining notes are on the crystal's structure and ground state.", "The gap in r²SCAN is typically 20 to 30% too narrow, by our tests."], "caution": "Some of these results are doubtful; see the notes after them.", "values": {"host_band_gap_eV": 6.36, "stable_charges": [1, -1], "transition_levels": [{"charges": "+1/-1", "above_valence_band_eV": 3.56, "below_conduction_band_eV": 2.8}]}, "structure": {"origin_choice": 2, "cell": {"a": 4.076, "c": 5.827}, "sites": [["La", "2c", 0.25, 0.25, 0.2156], ["O", "2a", 0.75, 0.25, 0], ["F", "2b", 0.75, 0.25, 0.5]], "relaxed_in": "r²SCAN", "starting_structure": "a calculated one from the Materials Project"}, "ground_state": {"method": "r²SCAN", "program": "our DFT code", "energy_above_hull_meV_per_atom": 0, "magnetic_order": "none"}, "notes_on_the_results": {"notes": ["VASP then ran HSE06 on three of the defect's structures and on the perfect cell, with the atoms held. Those are the states that were stable in r²SCAN or might become so, and the hybrid hasn't tested any other charge. The valence-band top is the perfect cell's highest level, moved by r²SCAN's step from its k-point to the true top, and the gap of 6.4 eV is HSE06's by our DFT code.", "As the Fermi level rises through the gap, the defect's charge goes from +1 to −1. (+1/−1) lies 3.56 eV above the valence-band top and 2.80 eV below the conduction-band bottom. It takes more than one electron at once (negative U), and there the charge 0 lies 1.13 eV higher.", "Counting from the valence-band top, the study from r²SCAN's energies, in the same gap, has (+1/−1) at 3.43 eV.", "At a charge of +1, it has 1 O at 0.97 Å. At a charge of −1, it has 4 F at 2.60 Å, 4 O at 2.61 Å and 6 La at 2.65 to 3.04 Å.", "Much of the conduction-band bottom lies on La, whose 4f levels r²SCAN misplaces, so the defect's levels are less sure than usual.", "HSE06 often makes so wide a gap too narrow, by a few tenths of an eV or, in the widest, by over 2 eV, so levels may lie further from one edge or both than is given, and one just inside the true gap may be missed."]}, "run_times": {"this_property": ["Our DFT code, r²SCAN single point (6 atoms, 96 k-points): 8 s on 4 vCPUs (Intel Xeon).", "Our DFT code, HSE06 single point with band energies (6 atoms, 64 k-points, bands at 4 k-points): 23 s on 16 vCPUs (AMD EPYC).", "Our DFT code, r²SCAN single point with band energies (6 atoms, 245 k-points, bands at 4 k-points): 9 s on 4 vCPUs (Intel Xeon).", "Our DFT code, r²SCAN DFPT Γ-point phonons, permittivity and Born charges with their ground state (6 atoms, 96 k-points, further k-points of its own for the field's response): 34 s on 4 vCPUs (Intel Xeon).", "pydefect, finite-size charge corrections, 13 runs: 2 to 3 s each on 4 vCPUs, summing to 35 s.", "Its runs, timed or not, include those on the perfect crystal, and the semilocal search for the defect's structures."]}}